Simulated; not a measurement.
{"formula": "CoSBr", "space_group": "Pmmn", "property": "refractive index and optical absorption", "method": {"name": "r²SCAN+rVV10 by independent particles, moved to HSE06's gap, without excitons, local fields, phonons or spin–orbit coupling", "program": "dft"}, "notes": ["The onsets share the error of HSE06's gap. In our tests on eight compounds of Cr, Fe, Co or Ni without moments, HSE06's gap was always wider than the measured one, by 0.5 to 2.3 eV, about as much as it lay above plain r²SCAN's.", "Coordinates of k are in the reciprocal axes of the conventional cell."], "caution": "Some of these results are doubtful; see the notes after them.", "structure": {"origin_choice": 2, "cell": {"a": 3.374, "b": 4.405, "c": 7.898}, "sites": [["Co", "2a", 0.25, 0.25, 0.1227], ["S", "2b", 0.25, 0.75, 0.0612], ["Br", "2b", 0.25, 0.75, 0.6612]], "relaxed_in": "r²SCAN+rVV10", "starting_structure": "a calculated one, made by putting other elements into a structure from the Materials Project or the Crystallography Open Database and relaxing it with the learned potential PET-OMat"}, "values": {"refractive_index_at_long_wavelengths": 3.46, "electronic_permittivity": 12.7, "refractive_index_at_589_nm": 3.28, "refractive_index_at_589_nm_by_polarisation": {"along a": 3.61, "along b": 3.12, "along c": 3.12}, "birefringence_at_long_wavelengths": 1.976, "birefringence_at_589_nm": 0.49, "abbe_number": null, "onset_of_direct_absorption_at_1_per_μm_eV": 1.31, "onset_above_band_gap_eV": 0.17, "onset_of_direct_absorption_at_10_per_μm_eV": 1.64, "direct_absorption_at_589_nm_per_μm": 47, "efficiency_of_an_ideal_solar_cell_0.5_μm_thick_by_direct_absorption_percent": 27.4}, "ground_state": {"method": "r²SCAN+rVV10", "program": "dft", "energy_above_hull_meV_per_atom": 63, "magnetic_order": "none"}, "notes_on_the_results": {"notes": ["The shift to HSE06's gap, of 1.11 eV, is probably set by d or f levels. It would then be false for the other transitions, and this spectrum far from the real one.", "Every transition is moved up by 1.11 eV, which makes the least direct gap 1.31 eV, as in HSE06. The band gap in HSE06 is 1.13 eV, and without phonons nothing is absorbed between the two.", "The transition across r²SCAN+rVV10's least direct gap, at the zone-boundary point k = (0, 0, 0.5), is weak: its Kane energy 2|p|²/m is 0.30 eV, as a mean over polarisations (0.00 along a, 0.91 along b and 0.00 along c). The first transition at that point whose mean Kane energy is 1 eV or more lies 0.73 eV higher.", "Some polarisation reaches 1 per μm at 1.31 eV, and at 1.83 eV all of them do, a spread of 0.52 eV. By axis, it is first reached at 1.65 eV along a, 1.31 eV along b and 1.83 eV along c.", "Up to 8 eV, the mean ε₂, smoothed by 0.1 eV, has peaks of 22 at 1.8 eV, 10 at 3.5 eV and 3.2 at 7.7 eV.", "Light of 589 nm lies above the direct gap, so the index there is the real part of a complex one, which we haven't tested and which can change fast with the wavelength. The mean index doesn't rise from 656 nm to 486, where it is 4.04 and 2.99, so it has no Abbe number.", "The mean indices, the absorption, its onsets and the efficiency are from n and k averaged over the three principal polarisations, whose permittivities are the eigenvalues of the complex tensor. The electronic permittivity is the mean of those eigenvalues in the static limit, and so needn't be the mean index squared. At 589 nm the three polarisations have indices of 3.12, 3.12 and 3.61, and coefficients 4πk/λ of 2.2, 136 and 3.1 per μm. Where the polarisations differ much, a real film or powder can be far from their mean, depending on its grains' size and orientation. Strong transitions at lower photon energies push at least one polarisation's ε₁ near or below zero there. Local fields and those transitions' lifetimes would move and weaken that resonance, so the values at this wavelength are only rough.", "Sunlight (AM1.5G) offers 43.2 mA/cm² above the band gap of 1.13 eV, of which a film 500 nm thick on a mirror, with no reflection at its front, absorbs 35.6 by direct transitions. With only the radiative loss of a perfect absorber with that gap, a film's efficiency would be 27.4%. That is as uncertain as the absorption near the edge.", "The shift exceeds the gap that it corrects, so the strength of the absorption near the edge is uncertain. Local fields would lower the index and the absorption most for light polarised perpendicular to its layers. In our tests on four layered semiconductors, that index less the one within the layers was 0.2 to 0.6 too high, so a large birefringence may be half the real one, and a small one many times too small or of the wrong sign.", "If this gap lies between the filled and the empty d levels of Co, HSE06 may overstate it, since in pyrite it sets such levels over 1 eV farther apart than GW does (Zhang and Jiang, 2021, Front. Chem. 9, 747972). The onsets would then be too high, and the index too low.", "The remaining notes are on the crystal's structure and ground state.", "In r²SCAN+rVV10, a gap as narrow as this crystal's is often half the real one, or less."], "on_the_method": {"known_error": "In our test on pyrite, in which so large a shift was set by d levels, this method put the edge of absorption over 1 eV too high."}}, "run_times": {"this_property": ["HSE06 single point with band energies (6 atoms, 128 k-points, bands at 2 k-points): 12 s on 16 vCPUs (AMD EPYC).", "r²SCAN+rVV10 single point with independent-particle optics (6 atoms, 288 k-points, 144-point k-mesh for the optics, 64 bands, k·p interpolation between the k-points): 29 s on 4 vCPUs (AMD EPYC).", "r²SCAN+rVV10 single point with independent-particle optics (6 atoms, 288 k-points, 1 k-point for the optics, 18 empty bands): 14 s on 4 vCPUs (AMD EPYC).", "Together these used 6.1 vCPU-minutes."]}}